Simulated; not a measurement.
{"formula": "CsLaSiO4", "space_group": "P2_1/m", "property": "electric field gradients and quadrupole couplings", "method": {"name": "r²SCAN", "program": "dft", "known_error": "In our tests on 74 crystals, 83 quadrupole couplings of various elements lay typically 10% from the measured ones, and within 25% four times in five, though small ones can be far off."}, "notes": ["The gradients are for atoms at rest. Vzz is the tensor's principal value of largest size. A coupling is the size of eQVzz/h, for the isotope's tabulated quadrupole moment Q (Stone, IAEA, INDC(NDS)-0833, 2021). A site's number counts its element's sites in the structure's order.", "The remaining notes are on the crystal's structure and ground state.", "The gap in r²SCAN is typically 20 to 30% too narrow, by our tests."], "caution": "Some of these results are doubtful; see the notes after them.", "structure": {"cell": {"a": 5.922, "b": 5.742, "c": 8.037, "beta": 106.81}, "sites": [["Cs", "2e", 0.2121, 0.25, 0.4328], ["La", "2e", 0.2651, 0.25, 0.9498], ["Si", "2e", 0.7289, 0.25, 0.8425], ["O", "2e", 0.8965, 0.25, 0.7146], ["O", "2e", 0.9054, 0.25, 0.0424], ["O", "4f", 0.4481, 0.5253, 0.1779]], "relaxed_in": "r²SCAN", "starting_structure": "a calculated one from the Alexandria database"}, "values": {"sites": {"Cs": {"Vzz_1e21_V_per_m2": 7.14, "asymmetry": 0.02, "isotope": "133Cs", "quadrupole_coupling_size_MHz": 0.592, "highest_NQR_line_MHz": 0.127}, "La": {"Vzz_1e21_V_per_m2": 11.1, "asymmetry": 0.95, "Vzz_axis": "along b", "isotope": "139La", "quadrupole_coupling_size_MHz": 55.5, "highest_NQR_line_MHz": 10.8}, "Si": {"Vzz_1e21_V_per_m2": -1.74, "asymmetry": 0.17}, "O1": {"Vzz_1e21_V_per_m2": 3.71, "asymmetry": 0.13, "isotope": "17O", "quadrupole_coupling_size_MHz": 2.3, "highest_NQR_line_MHz": 0.687}, "O2": {"Vzz_1e21_V_per_m2": 2.57, "asymmetry": 0.78, "isotope": "17O", "quadrupole_coupling_size_MHz": 1.59, "highest_NQR_line_MHz": 0.436}, "O3": {"Vzz_1e21_V_per_m2": 3.05, "asymmetry": 0.09, "isotope": "17O", "quadrupole_coupling_size_MHz": 1.89, "highest_NQR_line_MHz": 0.565}}}, "ground_state": {"method": "r²SCAN", "program": "dft", "energy_above_hull_meV_per_atom": 26, "magnetic_order": "none"}, "notes_on_the_results": {"notes": ["Where the asymmetry is near 1, Vzz's sign and axis say little."]}, "run_times": {"this_property": ["r²SCAN single point with electric field gradients (14 atoms, 160 k-points): 11 s on 16 vCPUs (Intel Xeon)."]}}